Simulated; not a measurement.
{"formula": "Hf3PtCu2", "space_group": "P-3m1", "property": "orbital make-up of the electronic states", "method": {"name": "r²SCAN, with Löwdin's projections of the states", "program": "our DFT code", "known_error": "In our tests on 61 crystals, our DFT code and VASP agreed within 0.05 eV on a centre and 1 point on a share nine times in ten, but another choice of orbitals often changes a share by 10 to 60% of itself, and typically moves a centre by 0.1 eV, or by 0.3 for an early metal's d and 0.7 for a metal's p."}, "notes": ["Our DFT code projects the states on free atoms' orbitals, made orthogonal by Löwdin's method, and our own script averages over energy, so counts and shares are approximate.", "A shell's centre is the mean energy of the middle 80% of its filled states, over all its element's atoms, and its marks are the means around their 10% and 90% points. Its count includes its share of the bonds, so a formally empty shell has one too.", "Energies are from the Fermi level, and states are counted down to −12 eV, or −17 for Hf 5d. A shell may have gaps between its marks, so its centre is a mean and needn't be a level. Weight in a distant band can pull a mark far out, and the centre too.", "Densities of states are of both spins, and are converged to about 5%, except beside narrow peaks and in dips. Those at the Fermi level are averaged over about 0.1 eV, so beside a steep edge they take in its tail.", "The rest of the states lies in shells that aren't named, such as most elements' outer s, or in no orbital, as between the atoms. Most metals' empty p shells aren't projected on, so their neighbours' counts and shares take in part of that weight.", "These states are calculated without spin–orbit coupling, which would split Hf 5d and Pt 5d."], "values": {"filled_shells": {"Hf 5d": {"electrons_per_atom": 3.1, "centre_eV": -2.67, "lower_mark_eV": -5.4, "upper_mark_eV": -0.3}, "Pt 5d": {"electrons_per_atom": 8.8, "centre_eV": -4.6, "lower_mark_eV": -5.4, "upper_mark_eV": -3.0}, "Cu 3d": {"electrons_per_atom": 9.6, "centre_eV": -3.53, "lower_mark_eV": -4.3, "upper_mark_eV": -2.6}}, "states_at_the_fermi_level_per_eV_per_atom": 0.84, "mean_states_per_eV_per_atom_in_ranges_from_the_fermi_level": {"−1.5 to 0 eV": 0.63, "−0.3 to 0 eV": 0.88, "0 to 0.3 eV": 0.65, "0 to 1.5 eV": 0.84}, "shares_at_the_fermi_level_percent": {"Hf 5d": 69, "Pt 5d": 7, "Cu 3d": 6, "the rest": 18}, "states_at_the_fermi_level_per_eV_per_atom_of_its_element": {"Hf 5d": 1.16, "Pt 5d": 0.35, "Cu 3d": 0.15}}, "structure": {"cell": {"a": 4.593, "c": 5.689}, "sites": [["Hf", "1a", 0, 0, 0], ["Hf", "2d", "1/3", "2/3", 0.3352], ["Pt", "1b", 0, 0, 0.5], ["Cu", "2d", "1/3", "2/3", 0.8664]], "relaxed_in": "r²SCAN", "starting_structure": "a calculated one from the Alexandria database"}, "ground_state": {"method": "r²SCAN", "program": "our DFT code", "energy_above_hull_meV_per_atom": 87, "magnetic_order": "none"}, "notes_on_the_results": {"notes": ["Within 1.5 eV of the Fermi level the density of states, per eV and atom and averaged over about 0.1 eV, is highest (1.20) at +1.10 eV. Within 1.5 eV of the Fermi level it is lowest (0.49) at −0.55 eV."]}, "run_times": {"this_property": ["Our DFT code, r²SCAN single point with density of states (6 atoms, 486 k-points, 3,468-point k-mesh for the density of states): 19 s on 16 vCPUs (AMD EPYC)."]}}